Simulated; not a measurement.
{"formula": "SrCoGe", "space_group": "Pnma", "property": "relaxed structure and formation energy", "method": {"name": "r²SCAN", "program": "dft", "known_error": "On alloys and other crystals with few anions or none in our tests, it missed measured formation enthalpies by 0.05 eV per atom and volumes by 1.5% on average. Its competing phases and elements may have used any of our builds. Put on one zero, their energies agreed within 0.13 meV per atom in nine of ten, but about one magnetic run in fifty ended in another state."}, "notes": ["The hull is built from a list of measured and predicted phases of these elements, in the same method. Most of those were relaxed by a learned potential and then loosely by DFT, which in a few left the potential's cell as it was.", "In our tests the cohesive energies of 22 transition metals missed by 0.4 eV per atom on average, and a compound carries its elements' errors in proportion.", "The formation energy is relative to fcc Sr (ferromagnetic in r²SCAN, unlike the real metal; the moments lower that metal by about 8 meV per Sr atom), ferromagnetic fcc Co (lower in r²SCAN than its usual form) and diamond Ge.", "r²SCAN puts the magnetic metals Cr, Fe and Co too low in energy beside many of their compounds, so one that has been made can seem unstable, most of all where that element is among its competing phases. In our tests, the formation energies of CoSb, Co₂P, Zr₂Co, HfCo₂, FeGe, FeSi and Cr₃Si lay about 0.1 to 0.2 eV per atom above measured ones, but those of Pt's alloys with Cr or Fe (CrPt₃, FePt, FePt₃ and Fe₃Pt) lay about as far below.", "A non-collinear magnetic order, of which none was calculated, may be lower.", "Its gap is called direct or indirect in the zone of the magnetic cell, which is twice as large as the crystal's primitive cell and folds its bands.", "r²SCAN can choose the wrong magnetic order, or give one to a crystal that really has none."], "caution": "Some of these results are doubtful; see the notes after them.", "structure": {"cell": {"a": 7.491, "b": 4.146, "c": 9.314}, "sites": [["Sr", "4c", 0.0039, 0.25, 0.1955], ["Co", "4c", 0.098, 0.25, 0.5112], ["Ge", "4c", 0.2886, 0.25, 0.9338]], "relaxed_in": "r²SCAN", "before_relaxation": {"source": "a guess, made by putting other elements into a structure that a learned potential had relaxed, and scaling its cell", "space_group": "Pnma", "cell": {"a": 6.977, "b": 4.356, "c": 7.593}, "sites": [["Sr", "4c", 0.0154, 0.25, 0.1713], ["Co", "4c", 0.1601, 0.25, 0.5427], ["Ge", "4c", 0.2905, 0.25, 0.8641]]}}, "values": {"formation_energy_eV_per_atom": -0.308, "energy_above_hull_meV_per_atom": 173, "cohesive_energy_eV_per_atom": 3.77, "band_gap_eV": 0.19, "gap_is_direct": false, "least_direct_gap_eV": 0.25, "density_g_per_cm3": 5.03, "volume_Å3_per_atom": 24.11, "magnetic_order": "antiferromagnetic", "kind_of_order_is_decided_in_this_method": true, "net_moment_μB_per_formula_unit": 0.0, "dimensions_of_bonding": 3, "is_polar": false, "nearest_neighbours_Å": {"Co–Ge": 2.35, "Sr–Co": 3.02}, "neighbours": {"Sr": "4 Co (1 at 3.02, 2 at 3.51 and 1 at 3.60 Å), 6 Ge at 3.24 to 3.81 Å and 2 Sr at 3.88 Å", "Co": "3 Ge (2 at 2.35 and 1 at 2.37 Å), 2 Co at 2.55 Å and 4 Sr (1 at 3.02, 2 at 3.51 and 1 at 3.60 Å)", "Ge": "3 Co (2 at 2.35 and 1 at 2.37 Å) and 5 Sr (1 at 3.24, 2 at 3.25 and 2 at 3.41 Å) [1 more Sr at 3.81 Å]"}, "shortest_distances_of_other_pairs_Å": {"Ge–Ge": 3.98}, "lowest_mixture_of_other_formulas": [{"formula": "SrGe", "space_group": "Cmcm", "share_of_atoms": 0.667, "formation_energy_eV_per_atom": -0.721, "structure_is_from": "the Materials Project"}, {"formula": "Co", "share_of_atoms": 0.333}], "energy_above_that_mixture_meV_per_atom": 173}, "notes_on_the_results": {"notes": ["DFT reaches this structure both by itself and after a learned potential has taken the relaxation's first steps. No distortion of lower symmetry was looked for, except any that an order of spins or orbitals brings, so the crystal may be unstable against one.", "The crystal's relaxation moved far from the starting structure.", "Another structure of this formula, one built by analogy with a form of MgCoGe, in space group P4/nmm, lies 52 meV per atom below the crystal. That structure has a formation energy of −0.359 eV per atom and 24.7 Å³ per atom, and is listed with 6 atoms in its primitive cell. On its own mesh of k-points, that structure's gap is zero in r²SCAN.", "In its magnetic order, a distortion strains the crystal by up to 0.4% and shifts atoms by up to 0.03 Å, which is averaged out in the structure that is given.", "Calculated moments can open a gap as narrow as this crystal's in one that is really a metal, as r²SCAN's do in TaSe₂, though a real gap may also be wider."]}, "run_times": {"relaxation_and_ground_state": ["The learned potential PET-OMat, first guess at the structure, which DFT may not use (12 atoms): 13 s on 4 vCPUs (AMD EPYC).", "r²SCAN single point, 11 runs (12 atoms): from 27 s (36 k-points, spin-polarised) to 1.7 min (120 k-points, spin-polarised, light settings) on 4 vCPUs (Intel Xeon), summing to 10 min.", "r²SCAN single point, 19 runs (spin-polarised): from 14 s (12 atoms, 150 k-points, light settings) to 68 s (24 atoms, 72 k-points) on 16 vCPUs, summing to 9.3 min.", "r²SCAN relaxation, 7 runs (spin-polarised): from 14 s (12 atoms, 60 k-points, 3 steps) to 64 s (24 atoms, 36 k-points, 7 steps) on 16 vCPUs (Intel Xeon), summing to 5.6 min.", "r²SCAN single point with band energies, 3 runs (24 atoms, 72 k-points, spin-polarised): from 43 s (bands at 25 k-points) to 2.4 min (bands at 99 k-points) on 16 vCPUs (Intel Xeon), summing to 4.3 min.", "Together these used 5.8 vCPU-hours."]}}